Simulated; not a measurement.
{"formula": "C5H5ON3", "space_group": "P-1", "property": "Bader charges", "method": {"name": "r²SCAN+rVV10, with Bader's analysis of the density", "program": "our DFT code", "known_error": "In our tests on over 100 crystals, our DFT code's and VASP's mean charges of an element differed by 0.01 e in the median, and by about 0.3 e at most, in perchlorates, where our DFT code's match a calculation with all the electrons."}, "notes": ["Sites are numbered by element in the order of the structure's list, and are given only where an element's atoms differ by 0.05 e or more.", "A Bader charge is not an oxidation state: in a salt it's usually smaller, and in an alloy it also counts how the atoms share the space.", "Our own script averages the atoms' charges, and gives any maximum of the density on a bond between two like atoms of a non-metal or metalloid to those atoms.", "The remaining notes are on the crystal's structure and ground state.", "In a crystal of molecules, the gap in r²SCAN+rVV10 was typically 35 to 45% narrower than by G₀W₀ in our tests."], "values": {"mean_charges_e": {"C": 0.76, "H": 0.27, "O": -1.25, "N": -1.3}, "charges_of_unlike_sites_e": {"C1": 0.55, "C2": 0.56, "C3": 1.57, "C4": 0.57, "C5": 0.55, "H1": 0.13, "H2": 0.47, "H3": 0.11, "H4": 0.52, "H5": 0.1, "N1": -1.28, "N2": -1.28, "N3": -1.33}, "mean_basin_volumes_Å3": {"C": 8.4, "H": 4.6, "O": 16.8, "N": 15.3}}, "structure": {"cell": {"a": 5.027, "b": 5.658, "c": 9.717, "alpha": 97.32, "beta": 99.52, "gamma": 106.59}, "sites": [["C", "2i", 0.0115, 0.389, 0.2233], ["C", "2i", 0.0761, 0.4188, 0.7147], ["C", "2i", 0.2138, 0.4411, 0.1256], ["C", "2i", 0.2624, 0.8849, 0.6659], ["C", "2i", 0.3517, 0.6928, 0.6045], ["H", "2i", 0.0003, 0.231, 0.7371], ["H", "2i", 0.2044, 0.0768, 0.0966], ["H", "2i", 0.3391, 0.0745, 0.6461], ["H", "2i", 0.4255, 0.2701, 0.0039], ["H", "2i", 0.5022, 0.7268, 0.5352], ["O", "2i", 0.3048, 0.657, 0.1016], ["N", "2i", 0.08, 0.8441, 0.7515], ["N", "2i", 0.2577, 0.4593, 0.6278], ["N", "2i", 0.2847, 0.2461, 0.0702]], "relaxed_in": "r²SCAN+rVV10", "starting_structure": "a measured one from the Crystallography Open Database"}, "ground_state": {"method": "r²SCAN+rVV10", "program": "our DFT code", "energy_above_hull_meV_per_atom": 203, "magnetic_order": "none"}, "run_times": {"this_property": ["Our DFT code, r²SCAN+rVV10 single point with Bader charges (28 atoms, 168 k-points): 16 s on 16 vCPUs (AMD EPYC)."]}}